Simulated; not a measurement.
{"formula": "K3Ag2NiCl9", "space_group": "P-3m1", "property": "band gap", "method": {"name": "HSE06, without phonons or spin–orbit coupling", "program": "dft", "known_error": "In our tests HSE06 left no gap in two magnets that are measured to have one of about 1 eV or more."}, "notes": ["The calculation keeps the crystal's symmetry, so it could miss a gap that needs orbitals or charges to order, or atoms to pair.", "The remaining notes are on the crystal's structure and ground state.", "r²SCAN+U+rVV10 can choose the wrong magnetic order, or give one to a crystal that really has none."], "caution": "The crystal's structure or ground state is in some doubt; see the notes after the results.", "values": {"band_gap_eV": 0.0, "sizes_of_the_largest_moments_within_atomic_spheres_μB": {"Ni": 1.59}}, "structure": {"cell": {"a": 6.994, "c": 8.594}, "sites": [["K", "1a", 0, 0, 0], ["K", "2d", "1/3", "2/3", 0.3397], ["Ag", "2d", "1/3", "2/3", 0.8284], ["Ni", "1b", 0, 0, 0.5], ["Cl", "3e", 0.5, 0, 0], ["Cl", "6i", 0.1599, 0.8401, 0.66]], "relaxed_in": "r²SCAN+U+rVV10 (U = 2.4 eV on Ni)", "starting_structure": "a calculated one from the Alexandria database"}, "ground_state": {"method": "r²SCAN+U+rVV10", "program": "dft", "energy_above_hull_meV_per_atom": 35, "band_gap_eV": 0.0, "magnetic_order": "antiferromagnetic"}, "notes_on_the_results": {"notes": ["The remaining notes are on the crystal's structure and ground state.", "The ground state's Fermi level lies about 0.5 eV below a gap of about 1.6 eV, with 4 holes between them for every 30 atoms.", "The crystal comes out as a metal with its U, which suits insulators: a U favours moments, and an order of charges or orbitals that would open a gap can be missed."]}, "run_times": {"this_property": ["HSE06 single point with band energies, 2 runs (30 atoms, 9 k-points, bands at 8 k-points, spin-polarised): 2.0 to 2.1 min each on 32 vCPUs (Intel Xeon).", "PBEsol+U single point, 2 runs (30 atoms, 9 k-points, spin-polarised): 21 to 27 s each on 4 vCPUs (Intel Xeon).", "PBEsol+U search for the lowest filling of the orbitals (30 atoms, 9 k-points, spin-polarised, light settings): 34 s on 4 vCPUs (Intel Xeon).", "Together these used 2.3 vCPU-hours."]}}